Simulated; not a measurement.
{"series": "Permittivity and gap: perovskite ATiO₃ with 2 La for A and 2 Sc for Ti in 8 formula units, with its cations in a quasi-random order, stress-free", "what_changes": "A", "about": "These values are gathered from the members' own records, and the series may have further members that aren't given here. A pair of members is compared in the methods that have both. The methods disagree on it if two put it in opposite orders, each by more than any stated margin, and it's otherwise too close to tell if one is within that margin. Signs are counted likewise. A percentage is null where the mean size is within the margin. Agreement between methods doesn't show that they're right.", "quantities": [{"quantity": "1000 over the mean static permittivity", "methods_and_checks": [{"for": ["Ba"], "about": "DFT in VASP at 0 K, in small ordered cells, from structures that the learned potential PET-MAD proposed. Each functional has its own relaxations. A ferroelectric cell's permittivity is that of one frozen domain. So a dopant or strain that makes it more polar can lower it here, and yet raise it at room temperature, by bringing the Curie point nearer. No such permittivity has a check against measurements. Of the checks against measurements that bear on such cells, r²SCAN+rVV10 passed 2 and missed 3, as the members' records say. It missed the check of changes with doping and alloying. A doped cell is one arrangement in one shape of cell, either of which can decide the sign of a change."}, {"for": ["Ca"], "about": "DFT in VASP at 0 K, in small ordered cells, from structures that the learned potential PET-MAD proposed. Each functional has its own relaxations. A ferroelectric cell's permittivity is that of one frozen domain. So a dopant or strain that makes it more polar can lower it here, and yet raise it at room temperature, by bringing the Curie point nearer. No such permittivity has a check against measurements. Of the checks against measurements that bear on such cells, r²SCAN+rVV10 passed 2 and missed 3, as the members' records say. It missed the check of changes with doping and alloying. A doped cell is one arrangement in one shape of cell, either of which can decide the sign of a change. Undoped CaTiO₃'s permittivity in r²SCAN+rVV10 is about 290 to 590 along its axes, against a measured 170 at room temperature (quoted by Železný and others)."}, {"for": ["Sr"], "about": "DFT in VASP at 0 K, in small ordered cells, from structures that the learned potential PET-MAD proposed. Each functional has its own relaxations. A ferroelectric cell's permittivity is that of one frozen domain. So a dopant or strain that makes it more polar can lower it here, and yet raise it at room temperature, by bringing the Curie point nearer. No such permittivity has a check against measurements. Of the checks against measurements that bear on such cells, r²SCAN+rVV10 passed 2 and missed 3, as the members' records say. It missed the check of changes with doping and alloying. A doped cell is one arrangement in one shape of cell, either of which can decide the sign of a change. Undoped SrTiO₃ is slightly ferroelectric here in r²SCAN+rVV10 and PBEsol, but not in the LDA, so a change that undoes this can raise its permittivity. The real crystal isn't polar even when cold, because of its ions' quantum motion, which is left out here."}], "members": [{"member": "Ba", "note": "As the cell repeats, its added La and Sc atoms form endless rows of sites under 4 Å apart. By formal charges, its ions' shifts give a polarisation in µC/cm² of 21.1 in r²SCAN+rVV10, 22.8 in PBEsol and 19.4 in the LDA. Its own record lists a doubt.", "r²SCAN+rVV10": 18.4, "PBEsol": 16.6, "LDA": 12.6}, {"member": "Ca", "note": "As the cell repeats, its added La and Sc atoms form endless rows of sites under 4 Å apart. By formal charges, its ions' shifts give a polarisation in µC/cm² of 7.5 in r²SCAN+rVV10, 8.5 in PBEsol and 3.8 in the LDA. Its own record lists a doubt.", "r²SCAN+rVV10": 7.2, "PBEsol": 8.0, "LDA": 3.7}, {"member": "Sr", "note": "As the cell repeats, its added La and Sc atoms form endless rows of sites under 4 Å apart. By formal charges, its ions' shifts give a polarisation in µC/cm² of 16.3 in r²SCAN+rVV10, 19.4 in PBEsol and 15.1 in the LDA. Its own record lists a doubt.", "r²SCAN+rVV10": 12.9, "PBEsol": 14.4, "LDA": 11.6}], "agreement": {"margin": 0.4, "all methods": {"on_each_member's_sign": {"agree": 3, "disagree": 0}, "on_each_pair's_order": {"agree": 3, "disagree": 0}}, "PBEsol against r²SCAN+rVV10": {"on_each_member's_sign": {"agree": 3, "disagree": 0}, "on_each_pair's_order": {"agree": 3, "disagree": 0}, "mean_difference": 0.167, "mean_absolute_difference_as_percent_of_the_mean_size": 10.6, "mean_absolute_difference_in_changes_between_members_as_percent_of_their_mean_size": 29.5}, "LDA against r²SCAN+rVV10": {"on_each_member's_sign": {"agree": 3, "disagree": 0}, "on_each_pair's_order": {"agree": 3, "disagree": 0}, "mean_difference": -3.53, "mean_absolute_difference_as_percent_of_the_mean_size": 27.5, "mean_absolute_difference_in_changes_between_members_as_percent_of_their_mean_size": 40.2}}}, {"quantity": "the permittivity between fields of ±1 MV/cm along the most polarisable axis", "methods_and_checks": ["DFT in VASP at 0 K, in small ordered cells, from structures that the learned potential PET-MAD proposed. Each functional has its own relaxations. Of the checks against measurements that bear on such cells, r²SCAN+rVV10 passed none and missed 1, as the members' records say. A doped cell is one arrangement in one shape of cell, either of which can decide the sign of a change."], "members": [{"member": "Ba", "note": "As the cell repeats, its added La and Sc atoms form endless rows of sites under 4 Å apart. The field switches it in PBEsol and the LDA. Its own record lists a doubt.", "r²SCAN+rVV10": 75.1, "PBEsol": 277.0, "LDA": 230.0}, {"member": "Ca", "note": "As the cell repeats, its added La and Sc atoms form endless rows of sites under 4 Å apart. The field switches it in r²SCAN+rVV10 and PBEsol. Its own record lists a doubt.", "r²SCAN+rVV10": 176.0, "PBEsol": 186.0, "LDA": 151.0}, {"member": "Sr", "note": "As the cell repeats, its added La and Sc atoms form endless rows of sites under 4 Å apart. The field switches it in r²SCAN+rVV10. Its own record lists a doubt.", "r²SCAN+rVV10": 251.0, "PBEsol": 214.0, "LDA": 178.0}], "agreement": {"margin": 5.3, "all methods": {"on_each_member's_sign": {"agree": 3, "disagree": 0}, "on_each_pair's_order": {"agree": 1, "disagree": 2}}, "PBEsol against r²SCAN+rVV10": {"on_each_member's_sign": {"agree": 3, "disagree": 0}, "on_each_pair's_order": {"agree": 1, "disagree": 2}, "mean_difference": 58.3, "mean_absolute_difference_as_percent_of_the_mean_size": 49.6, "mean_absolute_difference_in_changes_between_members_as_percent_of_their_mean_size": 135.8}, "LDA against r²SCAN+rVV10": {"on_each_member's_sign": {"agree": 3, "disagree": 0}, "on_each_pair's_order": {"agree": 1, "disagree": 2}, "mean_difference": 19.0, "mean_absolute_difference_as_percent_of_the_mean_size": 50.4, "mean_absolute_difference_in_changes_between_members_as_percent_of_their_mean_size": 129.6}}}, {"quantity": "the gap, in eV", "methods_and_checks": ["DFT in VASP at 0 K, in small ordered cells, from structures that the learned potential PET-MAD proposed. Each functional has its own relaxations, but for the hybrids and any G₀W₀, which are on the r²SCAN+rVV10 structures. Of the checks against measurements that bear on such cells, HSE06 passed 1 and missed none, as the members' records say. A doped cell is one arrangement in one shape of cell, either of which can decide the sign of a change."], "members": [{"member": "Ba", "note": "As the cell repeats, its added La and Sc atoms form endless rows of sites under 4 Å apart. Its own record lists a doubt.", "r²SCAN+rVV10": 2.76, "PBEsol": 2.39, "LDA": 2.21, "HSE06": 3.89, "dielectric-dependent hybrid": 3.95}, {"member": "Ca", "note": "As the cell repeats, its added La and Sc atoms form endless rows of sites under 4 Å apart. Its own record lists a doubt.", "r²SCAN+rVV10": 2.57, "PBEsol": 2.2, "LDA": 2.06, "HSE06": 3.74, "dielectric-dependent hybrid": 3.8}, {"member": "Sr", "note": "As the cell repeats, its added La and Sc atoms form endless rows of sites under 4 Å apart. Its own record lists a doubt.", "r²SCAN+rVV10": 2.65, "PBEsol": 2.33, "LDA": 2.12, "HSE06": 3.81, "dielectric-dependent hybrid": 3.87}], "agreement": {"margin": 0.02, "all methods": {"on_each_member's_sign": {"agree": 3, "disagree": 0}, "on_each_pair's_order": {"agree": 3, "disagree": 0}}, "PBEsol against r²SCAN+rVV10": {"on_each_member's_sign": {"agree": 3, "disagree": 0}, "on_each_pair's_order": {"agree": 3, "disagree": 0}, "mean_difference": -0.353, "mean_absolute_difference_as_percent_of_the_mean_size": 13.3, "mean_absolute_difference_in_changes_between_members_as_percent_of_their_mean_size": 26.3}, "LDA against r²SCAN+rVV10": {"on_each_member's_sign": {"agree": 3, "disagree": 0}, "on_each_pair's_order": {"agree": 3, "disagree": 0}, "mean_difference": -0.53, "mean_absolute_difference_as_percent_of_the_mean_size": 19.9, "mean_absolute_difference_in_changes_between_members_as_percent_of_their_mean_size": 21.1}, "HSE06 against r²SCAN+rVV10": {"on_each_member's_sign": {"agree": 3, "disagree": 0}, "on_each_pair's_order": {"agree": 3, "disagree": 0}, "mean_difference": 1.15, "mean_absolute_difference_as_percent_of_the_mean_size": 43.4, "mean_absolute_difference_in_changes_between_members_as_percent_of_their_mean_size": 21.1}, "dielectric-dependent hybrid against r²SCAN+rVV10": {"on_each_member's_sign": {"agree": 3, "disagree": 0}, "on_each_pair's_order": {"agree": 3, "disagree": 0}, "mean_difference": 1.21, "mean_absolute_difference_as_percent_of_the_mean_size": 45.6, "mean_absolute_difference_in_changes_between_members_as_percent_of_their_mean_size": 21.1}}}]}